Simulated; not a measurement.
{"formula": "CrMnFe", "space_group": "I4mm", "property": "Bader charges", "method": {"name": "r²SCAN, with Bader's analysis of the density", "program": "our DFT code", "known_error": "In our tests on over 100 crystals, our DFT code's and VASP's mean charges of an element differed by 0.01 e in the median, and by about 0.3 e at most, in perchlorates, where our DFT code's match a calculation with all the electrons."}, "notes": ["A Bader charge is not an oxidation state: in a salt it's usually smaller, and in an alloy it also counts how the atoms share the space.", "Our own script averages the atoms' charges, and gives any maximum of the density on a bond between two like atoms of a non-metal or metalloid to those atoms.", "Electrons between the atoms, as in an electride, count as an atom's unless the density has a maximum there.", "The remaining notes are on the crystal's structure and ground state.", "r²SCAN puts the magnetic metals Cr, Fe and Co too low in energy beside many of their compounds, so one that has been made can seem unstable, most of all where that element is among its competing phases.", "r²SCAN can give a metal moments that are too large, or that the real one lacks, and can choose the wrong order.", "r²SCAN's large moments on Mn made several metals' volumes over 5% too large in our tests."], "values": {"mean_charges_e": {"Cr": 0.3, "Mn": 0.03, "Fe": -0.32}, "mean_basin_volumes_Å3": {"Cr": 11.9, "Mn": 12.6, "Fe": 13.4}}, "structure": {"cell": {"a": 2.937, "c": 8.793}, "sites": [["Cr", "2a", 0, 0, 0], ["Mn", "2a", 0, 0, 0.3332], ["Fe", "2a", 0, 0, 0.6609]], "relaxed_in": "r²SCAN", "starting_structure": "a calculated one from the Alexandria database"}, "ground_state": {"method": "r²SCAN", "program": "our DFT code", "energy_above_hull_meV_per_atom": 95, "magnetic_order": "ferrimagnetic"}, "run_times": {"this_property": ["Our DFT code, r²SCAN single point with Bader charges (3 atoms, 6,561 k-points, spin-polarised): 94 s on 4 vCPUs (AMD EPYC)."]}}